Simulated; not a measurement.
{"material": "ZrO2 with Ge on 3.12% of the cation sites and Sn on 3.12% of the cation sites, stress-free", "series": ["Fluorite oxides with 1 Ge on cation sites and 1 Sn on cation sites, in a cell of 32 formula units, stress-free: the host changes", "ZrO2 with 1 Ge on cation sites and 1 X on cation sites, in a cell of 32 formula units, stress-free: the element X changes", "ZrO2 with n Ge on cation sites and n Sn on cation sites, in a cell of 32 formula units, stress-free: the number n changes"], "method": "Plane-wave PAW DFT in our DFT code, with static nuclei, in a neutral periodic cell of 32 formula units, Zr30GeSnO64. Structures were searched with the learned potential PET-MAD, which also proposed the steps, and relaxed on r²SCAN+rVV10's forces at the k-point (¼, ¼, ¼). Values in r²SCAN, PBEsol and LDA are each relaxed again in that functional, on its own lattice, and HSE06's are single points on the r²SCAN+rVV10 structures. Energies, gaps and charges are taken on four k-points that include Γ, after a search for lower electronic states, which also tries spin in the main method, and in the others if the gap is narrow. A gap is between the last filled and the first empty level there, a defect's included. The smooth cutoff is centred at 570 eV, or 510 eV in HSE06. The cell's edges are free and its angles held, but for the monoclinic phase's own. The polar phase's long axis is a, its polar and spacer layers alternate along b, and its polar axis is c. Space groups are those of the pure oxides. Each phase was tested for a plateau by relaxing its atoms further, towards 0.001 eV/Å, and then its cell if they moved, and any fall of over 0.5 meV per formula unit was kept. The cations are in one fixed quasi-random arrangement. Coordinations are Hoppe's effective ones, with their weighted bond lengths. The search for the tetragonal phase leans against forms in which Hf and Zr lose their eighth bond, and of two searches for a sevenfold phase, one that keeps it whole is preferred to one that half collapses. Two cells' levels are lined up by the mean electrostatic potential at their O atoms. There is no vibrational, surface or interface energy.", "known_errors": ["The checks against measurements give mean differences, for r²SCAN+rVV10 unless another method is named. Our marks were set beforehand. A value's is in brackets, and changes between compositions or stresses have to be within 50% of their size, with 80% going the right way.", "The polar phase's lattice constants, against measured ones of HfO2 with Ce, Y or Zr and of ZrO2: 0.6% off on 16 values (mark 1%). This met our marks.", "The HSE06 gap, against a film of Hf0.5Zr0.5O2: 6% too high on 1 value (mark 10%). This met our marks.", "The tetragonal phase's energy over the monoclinic's at 0 K, against the heats of that change in hot HfO2 and ZrO2: 28% too high on 2 values (mark 30%); the change is 98% off. This missed our marks.", "Whether the dopants with which one lab found a high remanent polarisation (Y, La, Sr, Ba, Nd, Sm and Er) favour polar over monoclinic HfO2, at 6.25%, more than those with a low one (Al, Ga, In, Mg, Co and Ni): 42 of 42 pairs go the right way. This met our marks. The order within either group wasn't tested.", "Which way HfO2's phases move with more Y, Sr, Ba, Mg or Ce, against experiment: 5 of 6 go the right way. This met our marks. The wrong one is Mg's.", "Other dopants weren't checked, nor the effects of vacancies or strain.", "VASP's r²SCAN+rVV10 differs by 6% on 23 energies (of 36 meV per formula unit on average).", "In undoped crystals, on 33 energies (of 47 meV per formula unit on average), the differences from the RPA are 6% for r²SCAN+rVV10, 33% for r²SCAN, 13% for PBEsol, 35% for LDA and 50% for HSE06.", "A doped cell's stress-free phases are searched twice, the second time harder. So a lower form may remain.", "Another quasi-random arrangement of the dopants changed 84 energies between phases by 24% on average, and 28 meV per formula unit at most."], "energy_over_the_polar_phase_meV_per_formula_unit": {"monoclinic (P2₁/c)": {"r²SCAN+rVV10": -28.5, "r²SCAN": -44.0, "PBEsol": -46.3, "LDA": -34.1, "HSE06": -57.1, "methods_agree_on_the_sign": "yes"}, "antipolar orthorhombic (Pbca)": {"r²SCAN+rVV10": 2.1, "r²SCAN": 9.1, "PBEsol": 3.1, "LDA": -1.5, "HSE06": 13.6, "methods_agree_on_the_sign": "too close to tell"}, "tetragonal (P4₂/nmc)": {"r²SCAN+rVV10": -2.3, "r²SCAN": 1.6, "PBEsol": 0.1, "LDA": -15.9, "HSE06": 2.7, "methods_agree_on_the_sign": "no"}}, "lowest_of_these": {"r²SCAN+rVV10": "monoclinic", "r²SCAN": "monoclinic", "PBEsol": "monoclinic", "LDA": "monoclinic", "HSE06": "monoclinic"}, "r²SCAN+rVV10_over_the_polar_phase_in_two_other_quasi_random_arrangements_searched_once_meV_per_formula_unit": [{"monoclinic": -27.4, "antipolar": 4.5, "tetragonal": 6.2}, {"monoclinic": -27.8, "antipolar": 1.1, "tetragonal": -3.9}], "changes": {"from": "ZrO2, stress-free", "the monoclinic (P2₁/c) phase's energy over the polar phase's, in meV per formula unit": {"r²SCAN+rVV10": 5.7, "r²SCAN": 6.4, "PBEsol": 6.4, "LDA": 5.4, "HSE06": 5.6, "methods_agree_on_the_sign": "yes"}, "the antipolar orthorhombic (Pbca) phase's energy over the polar phase's, in meV per formula unit": {"r²SCAN+rVV10": 15.9, "r²SCAN": 19.1, "PBEsol": 14.3, "LDA": 11.7, "HSE06": 21.0, "methods_agree_on_the_sign": "yes"}, "the tetragonal (P4₂/nmc) phase's energy over the polar phase's, in meV per formula unit": {"r²SCAN+rVV10": -29.1, "r²SCAN": -28.8, "PBEsol": -25.9, "LDA": -26.0, "HSE06": -29.0, "methods_agree_on_the_sign": "yes"}, "the polar phase's gap, in eV": {"r²SCAN+rVV10": -0.19, "r²SCAN": -0.16, "PBEsol": -0.31, "LDA": -0.31, "HSE06": -0.21, "methods_agree_on_the_sign": "yes"}, "the polar phase's last filled and first empty levels, in eV": {"HSE06": [0.01, -0.19]}}, "phases": {"polar orthorhombic (Pca2₁)": {"search": "PET-MAD relaxed 51 starts, of which 51 kept this phase, and r²SCAN+rVV10 refined 2.", "r²SCAN+rVV10": {"a_b_c_A": [5.286, 5.049, 5.077], "volume_per_cation_site_A3": 33.88, "by_element": {"Ge": {"coordination": 5.5, "bond_A": 1.921, "bader_charge_e": 2.51}, "Zr": {"coordination": 6.6, "bond_A": 2.14, "bader_charge_e": 2.69}, "Sn": {"coordination": 6.2, "bond_A": 2.099, "bader_charge_e": 2.59}, "O": {"coordination": 3.3, "bond_A": 2.129, "bader_charge_e": -1.34}}, "mean_anion_shifts_from_fluorite_A": {"tetragonal_along_a": 0.375, "polar_along_c": 0.257, "antipolar_along_c": 0.27}, "rms_shift_from_the_pure_phase_A": 0.1}, "r²SCAN": {"a_b_c_A": [5.309, 5.061, 5.092]}, "PBEsol": {"a_b_c_A": [5.271, 5.04, 5.067]}, "LDA": {"a_b_c_A": [5.222, 5.006, 5.027]}, "gap_eV": {"r²SCAN+rVV10": 4.21, "r²SCAN": 4.24, "PBEsol": 3.56, "LDA": 3.59, "HSE06": 5.31}}, "monoclinic (P2₁/c)": {"search": "PET-MAD relaxed 51 starts, of which 51 kept this phase, and r²SCAN+rVV10 refined 2.", "r²SCAN+rVV10": {"a_b_c_A": [5.332, 5.128, 5.186], "angles_deg": [90.0, 90.0, 98.9], "volume_per_cation_site_A3": 35.03, "by_element": {"Ge": {"coordination": 5.6, "bond_A": 1.93, "bader_charge_e": 2.51}, "Zr": {"coordination": 6.6, "bond_A": 2.137, "bader_charge_e": 2.68}, "Sn": {"coordination": 6.2, "bond_A": 2.096, "bader_charge_e": 2.6}, "O": {"coordination": 3.3, "bond_A": 2.129, "bader_charge_e": -1.34}}}, "r²SCAN": {"a_b_c_A": [5.363, 5.148, 5.181], "angles_deg": [90.0, 90.0, 99.0]}, "PBEsol": {"a_b_c_A": [5.319, 5.122, 5.179], "angles_deg": [90.0, 90.0, 99.2]}, "LDA": {"a_b_c_A": [5.259, 5.079, 5.153], "angles_deg": [90.0, 90.0, 99.2]}, "gap_eV": {"r²SCAN+rVV10": 3.96, "r²SCAN": 4.03, "PBEsol": 3.35, "LDA": 3.34, "HSE06": 5.03}, "last_filled_and_first_empty_levels'_shifts_from_the_polar_phase_eV": {"HSE06": [0.05, -0.24]}}, "antipolar orthorhombic (Pbca)": {"search": "PET-MAD relaxed 51 starts, of which 51 kept this phase, and r²SCAN+rVV10 refined 5.", "r²SCAN+rVV10": {"a_b_c_A": [5.243, 5.027, 5.074], "volume_per_cation_site_A3": 33.43, "by_element": {"Ge": {"coordination": 5.8, "bond_A": 1.955, "bader_charge_e": 2.48}, "Zr": {"coordination": 6.8, "bond_A": 2.148, "bader_charge_e": 2.69}, "Sn": {"coordination": 6.8, "bond_A": 2.124, "bader_charge_e": 2.6}, "O": {"coordination": 3.4, "bond_A": 2.137, "bader_charge_e": -1.34}}}, "r²SCAN": {"a_b_c_A": [5.251, 5.04, 5.088]}, "PBEsol": {"a_b_c_A": [5.233, 5.018, 5.064]}, "LDA": {"a_b_c_A": [5.195, 4.982, 5.023]}, "gap_eV": {"r²SCAN+rVV10": 3.88, "r²SCAN": 3.88, "PBEsol": 3.29, "LDA": 3.33, "HSE06": 5.01}, "last_filled_and_first_empty_levels'_shifts_from_the_polar_phase_eV": {"HSE06": [0.07, -0.24]}}, "tetragonal (P4₂/nmc)": {"search": "PET-MAD relaxed 51 starts, of which 51 kept this phase, and r²SCAN+rVV10 refined 2.", "r²SCAN+rVV10": {"a_b_c_A": [5.211, 5.077, 5.078], "volume_per_cation_site_A3": 33.58, "by_element": {"Ge": {"coordination": 4.0, "bond_A": 1.792, "bader_charge_e": 2.49}, "Zr": {"coordination": 6.5, "bond_A": 2.148, "bader_charge_e": 2.7}, "Sn": {"coordination": 5.7, "bond_A": 2.068, "bader_charge_e": 2.59}, "O": {"coordination": 3.1, "bond_A": 2.124, "bader_charge_e": -1.34}}, "rms_shift_from_the_pure_phase_A": 0.13, "share_of_Hf_and_Zr_with_eight_bonds_of_those_that_vacancies_allow": 1}, "r²SCAN": {"a_b_c_A": [5.238, 5.088, 5.087]}, "PBEsol": {"a_b_c_A": [5.184, 5.066, 5.068]}, "LDA": {"a_b_c_A": [5.107, 5.028, 5.036]}, "gap_eV": {"r²SCAN+rVV10": 4.54, "r²SCAN": 4.55, "PBEsol": 3.9, "LDA": 3.88, "HSE06": 5.66}, "last_filled_and_first_empty_levels'_shifts_from_the_polar_phase_eV": {"HSE06": [-0.13, 0.22]}}, "non-polar orthorhombic (Pbcn)": {"search": "PET-MAD relaxed 51 starts, of which 51 kept this phase, and r²SCAN+rVV10 refined 2.", "not_found": "In r²SCAN+rVV10 it relaxed to a structure nearer to the tetragonal phase. It ended 0.13 Å rms from the pure tetragonal phase, with 0 atoms over 0.7 Å from its sites, and 5% of the way to the antipolar phase. That end lies at -2.3 meV per formula unit from the polar phase."}}, "r²SCAN+rVV10_structure_of_the_polar_phase": {"cell_A": [[10.573, 0.0, 0.0], [0.0, 10.098, 0.0], [0.0, 0.0, 10.154]], "fractional_positions": {"Ge": "0.0304 0.9957 0.0122", "Zr": "0.0158 0.0094 0.4976; 0.9877 0.2350 0.2410; 0.9797 0.2391 0.7521; 0.0162 0.5097 0.9987; 0.0097 0.5040 0.5040; 0.9860 0.7412 0.2517; 0.9851 0.7479 0.7514; 0.2398 0.0082 0.2501; 0.2296 0.0069 0.7555; 0.2641 0.2480 0.0055; 0.2656 0.2395 0.5021; 0.2323 0.5094 0.7466; 0.2674 0.7391 0.0009; 0.2632 0.7412 0.4991; 0.5110 0.0091 0.0001; 0.5144 0.0090 0.4991; 0.4891 0.2454 0.2515; 0.4816 0.2445 0.7495; 0.5166 0.5115 0.9967; 0.5157 0.5075 0.4988; 0.4872 0.7407 0.2486; 0.4827 0.7421 0.7469; 0.7357 0.0062 0.2459; 0.7303 0.0103 0.7475; 0.7623 0.2436 0.9962; 0.7672 0.2410 0.4945; 0.7380 0.5066 0.2479; 0.7362 0.5113 0.7488; 0.7662 0.7497 0.0010; 0.7648 0.7431 0.4996", "Sn": "0.2285 0.5041 0.2590", "O": "0.1404 0.1374 0.1253; 0.1171 0.1442 0.3757; 0.1347 0.1457 0.6315; 0.0884 0.1227 0.8845; 0.0726 0.4034 0.1743; 0.1827 0.4080 0.4341; 0.0651 0.4096 0.6797; 0.1798 0.4052 0.9222; 0.1418 0.6390 0.1294; 0.1123 0.6390 0.3775; 0.1327 0.6458 0.6266; 0.1146 0.6463 0.8778; 0.0671 0.9079 0.1714; 0.1811 0.9063 0.4229; 0.0670 0.9095 0.6737; 0.1796 0.9096 0.9379; 0.3892 0.1128 0.1280; 0.3667 0.1053 0.3768; 0.3836 0.1054 0.6276; 0.3523 0.1138 0.8781; 0.3202 0.3470 0.1819; 0.4338 0.3389 0.4307; 0.3166 0.3434 0.6773; 0.4316 0.3444 0.9297; 0.3934 0.6132 0.1198; 0.3619 0.6041 0.3690; 0.3837 0.6078 0.6208; 0.3640 0.6067 0.8718; 0.3204 0.8439 0.1769; 0.4321 0.8385 0.4295; 0.3123 0.8412 0.6793; 0.4286 0.8455 0.9228; 0.6397 0.1420 0.1242; 0.6168 0.1423 0.3732; 0.6335 0.1466 0.6231; 0.6012 0.1420 0.8755; 0.5718 0.4084 0.1746; 0.6814 0.4070 0.4240; 0.5668 0.4118 0.6788; 0.6832 0.4112 0.9237; 0.6414 0.6433 0.1237; 0.6148 0.6418 0.3737; 0.6350 0.6439 0.6233; 0.6140 0.6480 0.8737; 0.5683 0.9078 0.1757; 0.6824 0.9094 0.4262; 0.5642 0.9087 0.6754; 0.6806 0.9121 0.9283; 0.9003 0.0973 0.1018; 0.8677 0.1051 0.3641; 0.8844 0.1072 0.6166; 0.8406 0.1307 0.8559; 0.8216 0.3357 0.1766; 0.9336 0.3400 0.4210; 0.8190 0.3486 0.6670; 0.9299 0.3496 0.9247; 0.8902 0.6062 0.1270; 0.8634 0.6067 0.3768; 0.8853 0.6114 0.6274; 0.8650 0.6189 0.8772; 0.8178 0.8379 0.1823; 0.9333 0.8417 0.4280; 0.8166 0.8434 0.6791; 0.9361 0.8644 0.9325"}}, "run_times": ["one phase's search with PET-MAD, and its r²SCAN+rVV10 relaxations in our DFT code, 20 runs (96 atoms): 126 to 447 s each on 8 vCPUs (AMD EPYC, AMD EPYC 9755, Intel Xeon).", "tighter r²SCAN+rVV10 relaxations of the phases in our DFT code, 12 runs (96 atoms): 48 to 111 s each on 8 vCPUs (AMD EPYC 9755).", "r²SCAN+rVV10 single points in our DFT code, with a search for lower electronic states and Bader charges (96 atoms): 1,390 s on 8 vCPUs (AMD EPYC 9755).", "the phases, bands and saddle relaxed again in r²SCAN, in our DFT code, with steps from PET-MAD (96 atoms): 1,928 s on 8 vCPUs (AMD EPYC 9755).", "tighter r²SCAN relaxations of the phases in our DFT code (96 atoms): 213 s on 8 vCPUs (AMD EPYC 9755).", "r²SCAN single points in our DFT code, with a search for lower electronic states (96 atoms): 636 s on 8 vCPUs (AMD EPYC 9755).", "the phases, bands and saddle relaxed again in PBEsol, in our DFT code, with steps from PET-MAD (96 atoms): 1,861 s on 8 vCPUs (AMD EPYC 9755).", "tighter PBEsol relaxations of the phases in our DFT code (96 atoms): 185 s on 8 vCPUs (AMD EPYC 9755).", "PBEsol single points in our DFT code, with a search for lower electronic states (96 atoms): 194 s on 8 vCPUs (AMD EPYC 9755).", "the phases, bands and saddle relaxed again in LDA, in our DFT code, with steps from PET-MAD (96 atoms): 1,619 s on 8 vCPUs (AMD EPYC 9755).", "tighter LDA relaxations of the phases in our DFT code (96 atoms): 174 s on 8 vCPUs (AMD EPYC 9755).", "LDA single points in our DFT code, with a search for lower electronic states (96 atoms): 136 s on 8 vCPUs (AMD EPYC 9755).", "HSE06 single points in our DFT code, with a search for lower electronic states (96 atoms): 55 s on one H100.", "r²SCAN+rVV10 single points in our DFT code, with a search for lower electronic states, 2 runs (96 atoms): 204 to 235 s each on 8 vCPUs (AMD EPYC 9755)."]}